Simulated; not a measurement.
{"title": "H₂O breaking the Ge–Ge back bond of (*Ge)₂(*GeH)GeH, with a second H₂O as the proton's relay, on Ge(100)-(2×1), with one H on each dimer atom", "sort": "cleavage of a back bond", "process": "chemical etching, by neutral molecules or atoms in a vacuum, with no ions, light or solvent", "equation": "(*Ge)₂(*GeH)GeH + H₂O(g) + H₂O(g) → (*Ge)(*GeH)GeH(OH) + *GeH + H₂O(g)", "notation": "A star marks an atom that is bound to the rest of the solid, a dot a dangling bond, and (g) one molecule or atom in the gas.", "surface": "Ge(100)-(2×1), with one H on each dimer atom.", "molecules": ["H₂O, water"], "series": [{"series": "A molecule breaks one of a surface atom's bonds (the proton's relay: H₂O; the surface: Ge(100)-(2×1), with one H on each dimer atom; the site: 1; the bond: to *Ge (a back bond); the atom's end groups: H; the atom's bonds to the solid: 3)", "what_changes": "the etchant", "here": "H₂O"}, {"series": "A molecule breaks one of a surface atom's bonds (the etchant: H₂O; the surface: Ge(100)-(2×1), with one H on each dimer atom; the site: 1; the bond: to *Ge (a back bond); the atom's end groups: H; the atom's bonds to the solid: 3)", "what_changes": "the proton's relay", "here": "H₂O"}, {"series": "A molecule breaks one of a surface atom's bonds (the etchant: H₂O; the proton's relay: H₂O; the surface: Ge(100)-(2×1), with one H on each dimer atom; the site: 1; the atom's end groups: H; the atom's bonds to the solid: 3; the kind of bond: one to the solid)", "what_changes": "the bond", "here": "to *Ge (a back bond)"}, {"series": "A molecule breaks one of a surface atom's bonds (the etchant: H₂O; the proton's relay: H₂O; the surface: Ge(100)-(2×1), with one H on each dimer atom; the site: 1; the bond: to *Ge (a back bond); the atom's bonds to the solid: 3)", "what_changes": "the atom's end groups", "here": "H"}, {"series": "A molecule breaks one of a surface atom's bonds (the etchant: H₂O; the proton's relay: H₂O; the atom's end groups: H; the atom's bonds to the solid: 3; the kind of bond: one to the solid)", "what_changes": "the surface and its site, and where an atom has unlike bonds the one that breaks", "here": "Ge(100)-(2×1), with one H on each dimer atom; site 1; (*Ge)₂(*GeH)GeH; bond to *Ge (a back bond)"}], "method": {"slab": "The slab was cut from the bulk crystal, with 7 atomic layers and an H-capped back. The lowest 2 layers and their H are held. For this record DFT relaxed all but the 32 held atoms of the slab's 80 (Ge₅₆H₂₄), in a periodic cell of 11.31 by 11.31 Å at 90° (1.28 nm²) that is 27.5 Å high. The cell's sides and the held atoms' places were set beforehand, with our DFT code, another plane-wave PAW code.", "dft": "Plane-wave PAW DFT in VASP 6.6.1, with a cutoff of 500 eV, a 2×2 mesh of k-points shifted from Γ by 0.5 and 0.5 of a step, Gaussian smearing of 0.01 eV and a dipole correction. Each gas is one molecule in a box, at the same cutoff. The PAW datasets are VASP's Ge_GW, Ge_d, H_GW and O_GW_new, whose projectors are applied in real space on slabs. Of an element's two, the one with the d shell as valence is for its atoms in the bonds that the search named, those that leave, those bound to N, O or F before the step, and a gas's. Structures were converged on r²SCAN+rVV10's own forces, to 0.045 eV/Å unless a doubt says otherwise, by our optimiser, in which a learned potential only chooses the next point. A few later relaxations took BFGS steps instead. Each energy is then a single point from a fresh start, with its total moment held at a whole number. Where a closed shell on a slab had orbitals that polarise easily, or a narrow gap, a start with opposed moments was tried too, and a triplet if that won, if the gap was narrow or, in r²SCAN+rVV10, if one atom had filled and empty levels close together. A molecule with a small gap was tried at other total moments. Other methods began from r²SCAN+rVV10's moments, and on a slab kept an open shell's total. The lowest state is given, and that search can miss a lower one. The values in HSE06-D3(BJ), rev-vdW-DF2 and RPBE are such single points on r²SCAN+rVV10's structures, and not those methods' own minima or saddles. RPBE has no dispersion term, so can put a state that dispersion binds, as it does a large adsorbed molecule, far too high. Short launches in RPBE start each run, seed its spins, and print the charges of r²SCAN+rVV10's orbitals, which they then hold still. Their energies and forces, of which VASP can warn, aren't used. HSE06's exact exchange is on VASP's coarser grid (PRECFOCK = Fast), which by an estimate puts about 1% of such cases off by 0.02 to 0.05 eV, or over 10% of a small value.", "search": "Paths were searched with the potential PET-MAD (PET-MAD-S 1.6, learned from r²SCAN without spin), with D3(BJ) added. From 2 choices of reacting atoms it relaxed 176 poses with the bonds half made, tried to climb from 26 of them to saddles, and drove the bonds from 16 other starts, and found 35 paths, repeats included. 5 of the lowest paths were then tried in DFT. The record gives one that runs downhill from the gas if there is one, and otherwise the lowest, preferring those without side reactions. Each saddle has a negative curvature in DFT, and was followed down on both sides. A lower path, or another reaction altogether, may exist. Any barrier between the gas and the path's start wasn't searched for in DFT. Beside those counts, a second search from 35 new starts, with another learned potential, offered DFT two further paths. The lowest product was also sought by a second search, from new starts.", "clusters": "A value “on a cluster” is the slab's in HSE06-D3(BJ), plus the named method's less HSE06-D3(BJ)'s on H20Ge9O2, which is cut from each structure around the reacting atoms, with H on its 12 cut bonds. A gas is its own cluster. Those runs are PySCF's, all-electron and scalar-relativistic (X2C), with density fitting and no counterpoise correction. The functionals are in x2c-TZVPPall with added diffuse functions, and the VV10 and rVV10 terms are evaluated on densities that were converged without them. Whatever the cluster leaves out, such as most of a molecule's binding by dispersion, stays the hybrid's. As a test of the cut, the change from r²SCAN+rVV10 to HSE06-D3(BJ) in the barrier differs by 0.00 eV between cluster and slab, or 0% of that value. In six steps of deposition, ωB97M-V's values on a cluster lay a mean 0.07 eV (6%) from its values on the whole slab in our DFT code, mostly binding more, and 0.19 eV (25%) for one adsorption.", "zero_point_terms": "They are harmonic, from the vibrations of 16 atoms at and around the reacting bonds, with all the others held. DFT's are from central differences of 0.03 Å, which soften the turning of an X–H, so that a free H₂'s or HF's reads up to about 200i cm⁻¹. "}, "known_errors": ["Where 17 saddles from the same search were set against experiments, mostly for small molecules on silicon and metals, r²SCAN+rVV10's energy from the gas was off by 0.38 eV on average (70% of their mean size), and too low in 16. Against seven measured activation energies of eliminations from silanes, halodisilanes and germanes in the gas, r²SCAN+rVV10 with zero-point terms was off by 0.18 eV on average (8%), and missed our mark on the changes between like reactions (0.28 eV off, or about 100% of their mean size). On those molecules ωB97M-V (7%) and CCSD(T) (5%) met our marks. The highest step of one atom's removal didn't predict the measured activation energies of eight whole etches of Si and SiO₂, and missed our mark. Three of those, all by halogens or their atoms, had a stage for which no path to a stable product was found, and the other five were off by 0.8 eV on average (about 80%). These checks, and any counts of repeated searches, are from calculations in our DFT code, another code. The quickest 26 of 28 steps that were searched afresh in both codes had the same sort of outcome, though in one a search found only a part of the path. Their r²SCAN+rVV10 barriers and other energies differed by a mean 0.018 eV (under 2%), and by at most 0.05 eV but for two reaction energies (0.13 and 0.28 eV), whose searches probably found different products. The other 2 weren't compared.", "In a random 44 steps with a whole barrier, a harder search from another seed moved that by a mean 0.04 eV (3%), and lowered no highest saddle by over 0.05 eV, but in two it found only a barrier 0.3 or 0.5 eV (5 or 48%) higher. Of eight with a partial or stray path, it lowered one by 1.05 eV (75% of those barriers' mean). Of 11 with no barrier, it gave a saddle in one. ", "Energies are electronic ones, extrapolated to no smearing, with no zero-point, thermal or entropy terms and no spin–orbit coupling. They hold for this slab and coverage, and the slab's size wasn't varied for this case."], "reacting_bonds": {"mechanism_searched": "The reacting Ge atom gains OH, and the Ge atom from which it parts gains H. The proton goes by way of a second H₂O, which takes it and gives up one of its own.", "site_and_mechanism": "by a relay", "bonds_to_form": ["Ge49–O81", "O84–H82", "Ge41–H85"], "bonds_to_break": ["O81–H82", "O84–H85", "Ge49–Ge41"]}, "outcome": "One saddle was found on the path.", "values": [{"quantity": "barrier", "definition": "The energy of the saddle less that of the adsorbed complex. The path itself starts 0.08 eV above the latter, and no barrier between those two was calculated.", "eV": {"r²SCAN+rVV10": 1.9, "HSE06-D3(BJ)": 2.07, "rev-vdW-DF2": 1.77, "RPBE": 1.98, "ωB97M-V on a cluster": 2.21}, "agreement": "The slab's 3 methods with dispersion span 0.30 eV, or 16% of r²SCAN+rVV10's value.", "zero_point_term_to_add_eV": {"r²SCAN+rVV10": -0.1}}, {"quantity": "saddle's energy from the gas", "definition": "The energy of the saddle less that of the reactants apart. It's negative where the saddle lies below the gas's level.", "eV": {"r²SCAN+rVV10": 1.22, "HSE06-D3(BJ)": 1.47, "rev-vdW-DF2": 1.18, "RPBE": 2.07, "ωB97M-V on a cluster": 1.59}, "agreement": "The slab's 3 methods with dispersion agree on the sign, and span 0.29 eV, or 24% of r²SCAN+rVV10's value. RPBE, without dispersion, has the same sign as r²SCAN+rVV10.", "zero_point_term_to_add_eV": {"r²SCAN+rVV10": 0.02}}, {"quantity": "reverse barrier", "definition": "The energy of the saddle less that of the path's end.", "eV": {"r²SCAN+rVV10": 0.94, "HSE06-D3(BJ)": 1.0, "rev-vdW-DF2": 0.83, "RPBE": 0.98, "ωB97M-V on a cluster": 1.22}, "agreement": "The slab's 3 methods with dispersion span 0.17 eV, or 18% of r²SCAN+rVV10's value.", "zero_point_term_to_add_eV": {"r²SCAN+rVV10": -0.05}}, {"quantity": "largest rise", "definition": "Each method's own largest rise from one state to a later one, between the reactants and the products, among the states that it calculated. In r²SCAN+rVV10 it's from the adsorbed complex to the saddle.", "eV": {"r²SCAN+rVV10": 1.9, "HSE06-D3(BJ)": 2.07, "rev-vdW-DF2": 1.77, "RPBE": 2.07, "ωB97M-V on a cluster": 2.21}, "agreement": "The slab's 3 methods with dispersion span 0.30 eV, or 16% of r²SCAN+rVV10's value.", "zero_point_term_to_add_eV": {"r²SCAN+rVV10": -0.1}}, {"quantity": "adsorption energy", "definition": "The energy of the adsorbed complex less that of the reactants apart. It's negative where the gas binds, before it reacts. Only places near the reacting sites were searched.", "eV": {"r²SCAN+rVV10": -0.68, "HSE06-D3(BJ)": -0.6, "rev-vdW-DF2": -0.58, "RPBE": 0.09, "ωB97M-V on a cluster": -0.62}, "agreement": "The slab's 3 methods with dispersion agree on the sign, and span 0.10 eV, or 15% of r²SCAN+rVV10's value. RPBE, without dispersion, has the opposite sign to r²SCAN+rVV10.", "zero_point_term_to_add_eV": {"r²SCAN+rVV10": 0.12}}, {"quantity": "reaction energy", "definition": "The energy of the products apart less that of the reactants apart. It's negative where the step releases energy. The surface after was relaxed from this path's end, and may not be in its lowest form.", "eV": {"r²SCAN+rVV10": 0.71, "HSE06-D3(BJ)": 0.84, "rev-vdW-DF2": 0.74, "RPBE": 1.06, "ωB97M-V on a cluster": 0.77}, "agreement": "The slab's 3 methods with dispersion agree on the sign, and span 0.13 eV, or 18% of r²SCAN+rVV10's value. RPBE, without dispersion, has the same sign as r²SCAN+rVV10.", "zero_point_term_to_add_eV": {"r²SCAN+rVV10": -0.01}}, {"quantity": "reaction energy to the lowest product found", "definition": "The same equation's energy, to the lowest product found, which was built from another form of it by exchanging the places of unlike groups on one or two atoms, and relaxed by DFT. No path to that product was calculated. This case's series take this value. Its route or site: by a relay. In it Ge41 is bonded to H85, Ge36, Ge56 and Ge33; Ge49 is bonded to H73, O81, Ge52 and Ge42; O81 is bonded to H83 and Ge49; H85 is bonded to Ge41.", "eV": {"r²SCAN+rVV10": 0.62, "HSE06-D3(BJ)": 0.77, "rev-vdW-DF2": 0.65, "RPBE": 1.03}, "agreement": "The slab's 3 methods with dispersion agree on the sign, and span 0.15 eV, or 24% of r²SCAN+rVV10's value. RPBE, without dispersion, has the same sign as r²SCAN+rVV10."}, {"quantity": "reaction energy before anything leaves", "definition": "The energy of the path's end less that of the reactants apart.", "eV": {"r²SCAN+rVV10": 0.28, "HSE06-D3(BJ)": 0.46, "rev-vdW-DF2": 0.35, "RPBE": 1.1, "ωB97M-V on a cluster": 0.37}, "agreement": "The slab's 3 methods with dispersion agree on the sign, and span 0.18 eV, or 64% of r²SCAN+rVV10's value. RPBE, without dispersion, has the same sign as r²SCAN+rVV10.", "zero_point_term_to_add_eV": {"r²SCAN+rVV10": 0.07}}, {"quantity": "desorption energy of what leaves", "definition": "The energy of the products apart less that of the path's end. It includes the surface's relaxation afterwards, and no barrier to it was searched for.", "eV": {"r²SCAN+rVV10": 0.43, "HSE06-D3(BJ)": 0.37, "rev-vdW-DF2": 0.38, "RPBE": -0.03, "ωB97M-V on a cluster": 0.4}, "agreement": "The slab's 3 methods with dispersion agree on the sign, and span 0.06 eV, or 14% of r²SCAN+rVV10's value.", "zero_point_term_to_add_eV": {"r²SCAN+rVV10": -0.08}}], "rate_constants": {"about": "log₁₀ of rates in s⁻¹ over one saddle at one site, by harmonic transition-state theory. Each takes its method's energies, and r²SCAN+rVV10's quantum vibrations of the atoms that the zero-point terms cover, with those under 50 cm⁻¹ raised to that. The spread is that of the methods with dispersion. It isn't the whole error, since tunnelling, other paths, anharmonic motion and the other atoms' entropy are left out. None is given where a barrier is too low for the theory, or from a molecule that the method binds by under 3kT. They haven't been checked against measurements, and aren't rates of growth or etching.", "tables": [{"of": "From the adsorbed complex over the saddle. The molecule can desorb instead, so this doesn't rank gases by how readily they react.", "rates": [{"celsius": 25, "log10_per_second": {"r²SCAN+rVV10": -19.4, "HSE06-D3(BJ)": -22.3, "rev-vdW-DF2": -17.2, "RPBE": null, "ωB97M-V on a cluster": -24.6}, "spread_in_decades": 7.4}, {"celsius": 250, "log10_per_second": {"r²SCAN+rVV10": -6.9, "HSE06-D3(BJ)": -8.5, "rev-vdW-DF2": -5.6, "RPBE": null, "ωB97M-V on a cluster": -9.9}, "spread_in_decades": 4.3}, {"celsius": 600, "log10_per_second": {"r²SCAN+rVV10": -0.3, "HSE06-D3(BJ)": -1.3, "rev-vdW-DF2": 0.4, "RPBE": null, "ωB97M-V on a cluster": -2.1}, "spread_in_decades": 2.5}]}, {"of": "Backwards from the path's end over the saddle. The molecule can desorb instead, so this doesn't rank gases by how readily they react.", "rates": [{"celsius": 25, "log10_per_second": {"r²SCAN+rVV10": -3.1, "HSE06-D3(BJ)": -4.1, "rev-vdW-DF2": -1.2, "RPBE": null, "ωB97M-V on a cluster": -7.7}, "spread_in_decades": 6.5}, {"celsius": 250, "log10_per_second": {"r²SCAN+rVV10": 3.2, "HSE06-D3(BJ)": 2.6, "rev-vdW-DF2": 4.3, "RPBE": null, "ωB97M-V on a cluster": 0.6}, "spread_in_decades": 3.7}, {"celsius": 600, "log10_per_second": {"r²SCAN+rVV10": 6.5, "HSE06-D3(BJ)": 6.2, "rev-vdW-DF2": 7.1, "RPBE": null, "ωB97M-V on a cluster": 4.9}, "spread_in_decades": 2.2}]}]}, "states": {"about": "All of these are r²SCAN+rVV10's, unless a key names another method. An atom's number is its place in the cell, and a bonded neighbour is any atom within about 1.3 times the sum of the covalent radii, which at a saddle can be a mere contact. Energies count from the surface before the step, with any arriving gas far away. An imaginary wavenumber is from DFT's curvature along a direction that the optimiser's model gave, so its size is roughly a lower limit. Stiff vibrations are the harmonic ones above 1300 cm⁻¹, of the atoms around the reacting bonds alone. A slab's gap and edges are those of the whole thin slab at its k-points, surface states and underside included, so they aren't the material's own. Those points omit Γ, so they can overstate even the slab's gap, and serve only to compare states. Where a molecule has no bound empty level, its LUMO is a state of its box. The dipole is the whole cell's, and is positive where its positive end is on top. Bader's charges are left out where their basins were doubtful, and on a slab with covalent bonds between like atoms, where their signs can mislead. Hirshfeld's are on another scale, and are usually several times smaller. ", "in_order": [{"state": "the surface before the step", "is": "a minimum", "lengths_Å": {"Ge49–Ge41": 2.45}, "stiff_vibrations_per_cm": [2051, 2074, 2077], "bonded_neighbours_Å": {"Ge41": "Ge36 2.44, Ge49 2.45, Ge56 2.45, Ge33 2.48", "Ge49": "H73 1.54, Ge42 2.45, Ge41 2.45, Ge52 2.50"}, "hirshfeld_charges_e": {"Ge41": 0.0, "Ge49": 0.06}, "gap_eV": {"r²SCAN+rVV10": 1.38, "HSE06-D3(BJ)": 1.75}, "band_edges_from_the_vacuum_eV": {"r²SCAN+rVV10": {"highest_filled": -4.93, "lowest_empty": -3.54}, "HSE06-D3(BJ)": {"highest_filled": -5.11, "lowest_empty": -3.36}}, "dipole_e_Å": -0.02}, {"state": "the first arriving gas", "is": "a molecule of H₂O", "lengths_Å": {"O81–H82": 0.96}, "stiff_vibrations_per_cm": [1629, 3778, 3882], "bonded_neighbours_Å": {"O81": "H82 0.96, H83 0.96", "H82": "O81 0.96"}, "hirshfeld_charges_e": {"O81": -0.31, "H82": 0.15}, "homo_lumo_gap_eV": {"r²SCAN+rVV10": 7.19, "HSE06-D3(BJ)": 7.95}}, {"state": "the second arriving gas", "is": "a molecule of H₂O", "lengths_Å": {"O84–H85": 0.96}, "stiff_vibrations_per_cm": [1629, 3778, 3882], "bonded_neighbours_Å": {"O84": "H85 0.96, H86 0.96", "H85": "O84 0.96"}, "hirshfeld_charges_e": {"O84": -0.31, "H85": 0.15}, "homo_lumo_gap_eV": {"r²SCAN+rVV10": 7.19, "HSE06-D3(BJ)": 7.95}}, {"state": "the adsorbed complex", "is": "a minimum off the path, the lowest that was found with the gas whole, which may lie at another site", "energy_eV": -0.68, "lengths_Å": {"O84–H82": 2.0, "O81–H82": 0.97, "O84–H85": 0.96, "O81–Ge42": 3.29, "O81–Ge49": 3.36}, "bonded_neighbours_Å": {"Ge42": "Ge50 2.44, Ge49 2.44, Ge37 2.45, Ge34 2.48", "Ge49": "H73 1.54, Ge42 2.44, Ge41 2.45, Ge52 2.49", "O81": "H83 0.96, H82 0.97", "H82": "O81 0.97", "O84": "H85 0.96, H86 0.96", "H85": "O84 0.96"}, "hirshfeld_charges_e": {"Ge42": 0.02, "Ge49": 0.07, "O81": -0.28, "H82": 0.11, "O84": -0.24, "H85": 0.14}, "gap_eV": {"r²SCAN+rVV10": 1.38, "HSE06-D3(BJ)": 1.74}, "dipole_e_Å": 0.08}, {"state": "the path's start", "is": "a minimum", "energy_eV": -0.6, "lengths_Å": {"Ge49–O81": 3.22, "O84–H82": 2.04, "Ge41–H85": 3.9, "O81–H82": 0.97, "O84–H85": 0.96, "Ge49–Ge41": 2.45}}, {"state": "the saddle", "is": "a saddle", "energy_eV": 1.22, "lengths_Å": {"Ge49–O81": 1.88, "O84–H82": 1.06, "Ge41–H85": 1.85, "O81–H82": 1.42, "O84–H85": 1.21, "Ge49–Ge41": 3.55}, "angles_deg": {"H82–O81–Ge49": 103, "Ge41–Ge49–O81": 72, "O81–H82–O84": 157, "H85–O84–H82": 93, "O84–H85–Ge41": 168, "Ge49–Ge41–H85": 57}, "imaginary_wavenumber_per_cm": 863, "stiff_vibrations_per_cm": [1452, 1564, 2021, 2023, 2066, 2244, 3682, 3706], "bonded_neighbours_Å": {"Ge41": "H85 1.85, Ge33 2.46, Ge36 2.46, Ge56 2.46", "Ge49": "H73 1.55, O81 1.88, Ge52 2.45, Ge42 2.53", "O81": "H83 0.97, Ge49 1.88", "H82": "O84 1.06", "O84": "H86 0.97, H82 1.06, H85 1.21", "H85": "O84 1.21, Ge41 1.85"}, "hirshfeld_charges_e": {"Ge41": -0.07, "Ge49": 0.21, "O81": -0.25, "H82": 0.12, "O84": -0.15, "H85": 0.04}, "gap_eV": {"r²SCAN+rVV10": 1.26, "HSE06-D3(BJ)": 1.62}, "dipole_e_Å": 0.08}, {"state": "the path's end", "is": "a minimum", "energy_eV": 0.28, "lengths_Å": {"Ge49–O81": 1.82, "O84–H82": 0.98, "Ge41–H85": 1.53, "O81–H82": 1.84, "O84–H85": 2.81, "Ge49–Ge41": 3.78}, "stiff_vibrations_per_cm": [1630, 2028, 2065, 2076, 2097, 3497, 3744, 3818], "bonded_neighbours_Å": {"Ge41": "H85 1.53, Ge33 2.43, Ge36 2.43, Ge56 2.44", "Ge49": "H73 1.55, O81 1.82, Ge52 2.48, Ge42 2.53", "O81": "H83 0.97, Ge49 1.82", "H82": "O84 0.98", "O84": "H86 0.96, H82 0.98", "H85": "Ge41 1.53"}, "hirshfeld_charges_e": {"Ge41": 0.04, "Ge49": 0.23, "O81": -0.28, "H82": 0.11, "O84": -0.28, "H85": -0.08}, "gap_eV": {"r²SCAN+rVV10": 1.4, "HSE06-D3(BJ)": 1.76}, "dipole_e_Å": -0.02}, {"state": "the surface after the step", "is": "a minimum", "lengths_Å": {"Ge49–O81": 1.79, "Ge41–H85": 1.54, "Ge49–Ge41": 3.78}, "stiff_vibrations_per_cm": [2035, 2064, 2067, 2077, 3761], "bonded_neighbours_Å": {"Ge41": "H85 1.54, Ge36 2.43, Ge33 2.43, Ge56 2.44", "Ge49": "H73 1.55, O81 1.79, Ge52 2.49, Ge42 2.52", "O81": "H83 0.96, Ge49 1.79", "H85": "Ge41 1.54"}, "hirshfeld_charges_e": {"Ge41": 0.03, "Ge49": 0.23, "O81": -0.31, "H85": -0.08}, "gap_eV": {"r²SCAN+rVV10": 1.41, "HSE06-D3(BJ)": 1.78}, "band_edges_from_the_vacuum_eV": {"r²SCAN+rVV10": {"highest_filled": -5.25, "lowest_empty": -3.84}, "HSE06-D3(BJ)": {"highest_filled": -5.44, "lowest_empty": -3.66}}, "dipole_e_Å": -0.24}, {"state": "the leaving gas", "is": "a molecule of H₂O", "lengths_Å": {"O84–H82": 0.96}, "stiff_vibrations_per_cm": [1633, 3780, 3884], "bonded_neighbours_Å": {"H82": "O84 0.96", "O84": "H82 0.96, H86 0.96"}, "hirshfeld_charges_e": {"H82": 0.15, "O84": -0.31}, "homo_lumo_gap_eV": {"r²SCAN+rVV10": 7.2, "HSE06-D3(BJ)": 7.96}}]}, "structures": {"about": "Positions in Å of the reacting groups and the atoms that hold them, with the vacuum along +z. The minima and saddles are r²SCAN+rVV10's. The slab is periodic in its plane, so two bonded atoms may be printed a cell apart.", "the path's start": "Ge33 2.84 5.65 12.73; Ge36 5.65 2.84 12.48; Ge41 4.32 4.17 14.06; Ge42 7.16 6.99 14.00; Ge49 6.19 5.16 15.29; Ge52 7.94 3.38 15.32; Ge56 3.34 2.29 15.28; H73 5.87 5.67 16.70; O81 5.18 3.46 17.83; H82 4.44 4.08 17.71; H83 4.79 2.70 18.27; O84 3.04 5.42 17.10; H85 2.08 5.32 17.05; H86 3.17 6.38 17.11", "the saddle": "Ge33 2.78 5.59 12.65; Ge36 5.66 2.95 12.54; Ge41 4.34 4.33 14.08; Ge42 7.21 6.92 14.17; Ge49 7.18 5.19 16.01; Ge52 8.29 3.12 15.33; Ge56 3.36 2.38 15.21; H73 8.09 5.85 17.08; O81 5.74 4.92 17.18; H82 4.82 5.94 16.80; H83 5.28 4.10 16.94; O84 4.30 6.57 16.13; H85 4.38 5.78 15.22; H86 3.37 6.68 16.38", "the path's end": "Ge33 2.75 5.67 12.65; Ge36 5.67 2.85 12.45; Ge41 4.18 4.14 13.88; Ge42 7.19 6.96 14.18; Ge49 7.04 5.28 16.06; Ge52 8.21 3.21 15.36; Ge56 3.35 2.32 15.26; H73 7.92 5.94 17.15; O81 5.55 4.97 17.06; H82 3.91 5.73 16.71; H83 5.15 4.13 16.80; O84 3.00 5.85 16.37; H85 5.10 5.09 14.65; H86 2.47 6.05 17.15"}, "run_times": ["search for the step's paths with the learned potential PET-MAD and D3(BJ) (86 atoms): 3,103 s on 16 vCPUs (AMD EPYC).", "starts for a second search with the learned potential PET-MAD and D3(BJ) (86 atoms): 308 s on 8 vCPUs (AMD EPYC).", "searches for saddles and their ends with a learned potential, and not DFT (86 atoms): 43 s on one shared H100.", "single points on a second search's paths with the learned potential PET-MAD and D3(BJ) (86 atoms): 52 s on 4 vCPUs (AMD EPYC).", "search for the lowest product with the learned potential PET-MAD and D3(BJ), 2 runs (83 to 86 atoms): 170 to 180 s each on 16 vCPUs (Intel Xeon).", "first guesses at the step's saddles with the learned potential PET-MAD and D3(BJ) (83 atoms): 310 s on 16 vCPUs (AMD EPYC).", "relaxations with a learned potential, and not DFT (83 atoms): 49 s on one shared H100.", "checks of the proposed structures with the learned potential PET-MAD and D3(BJ) (83 atoms): 20 s on 8 vCPUs (AMD EPYC).", "single points of a molecule or a capped cluster in HSE06-D3(BJ), ωB97M-V, r²SCAN+rVV10, in a triple-zeta basis, in PySCF, 2 runs (25 to 28 atoms): 256 to 707 s each on 16 vCPUs (AMD EPYC).", "single points of a molecule or a capped cluster in HSE06-D3(BJ), ωB97M-V, r²SCAN+rVV10, in a triple-zeta basis, in PySCF, 2 runs (3 atoms): 9 to 12 s each on 8 vCPUs (AMD EPYC).", "single points of a molecule or a capped cluster in HSE06-D3(BJ), ωB97M-V, r²SCAN+rVV10, in a triple-zeta basis, in PySCF, 3 runs (31 atoms): 255 to 393 s each on 32 vCPUs (AMD EPYC)."]}